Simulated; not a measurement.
{"formula": "CaMg6Ag6", "space_group": "Immm", "property": "plasma frequency and Fermi velocity", "method": {"name": "r²SCAN", "program": "The DFT code and BoltzTraP2 26.3.1", "known_error": "In our tests on 28 metals, its plasma frequencies missed the measured ones by 13% in the median and were mostly too high, most of all in the magnets Fe and FeSn, at 1.7 and 2.6 times the measured."}, "notes": ["BoltzTraP2 interpolated the bands from 7480 irreducible k-points. The sums over the Fermi surface are at 300 K, without spin–orbit coupling. The plasma frequency is Drude's, unscreened. All electrons are taken to have one mean free path λ, which isn't calculated. Correlations that make electrons heavier are left out."], "values": {"plasma_frequency_eV": 5.74, "rms_fermi_velocity_1e5_m_per_s": 7.88, "resistivity_times_mean_free_path_1e-16_ohm_m2": 12.8, "lowest_plasma_frequency_eV": 5.41, "highest_plasma_frequency_eV": 6.28, "resistivity_times_mean_free_path_along_best_axis_1e-16_ohm_m2": 11.0, "resistivity_times_mean_free_path_along_worst_axis_1e-16_ohm_m2": 14.7}, "structure": {"cell": {"a": 5.599, "b": 9.525, "c": 9.819}, "sites": [["Ca", "2a", 0, 0, 0], ["Mg", "4g", 0, 0.3428, 0], ["Mg", "4i", 0, 0, 0.3485], ["Mg", "4j", 0.5, 0, 0.1956], ["Ag", "4h", 0, 0.2742, 0.5], ["Ag", "8k", 0.25, 0.25, 0.25]], "relaxed_in": "r²SCAN", "starting_structure": "a calculated one from the Alexandria database"}, "ground_state": {"method": "r²SCAN", "program": "dft", "energy_above_hull_meV_per_atom": 49, "magnetic_order": "none"}, "notes_on_the_results": {"notes": ["The plasma frequency is 6.28 eV along b, 5.50 along a and 5.41 along c, with a root mean square of 5.74. On their own k-mesh, these sums have 0.41 states per eV and atom at the Fermi level.", "The resistivity times λ is 11.0 × 10⁻¹⁶ Ω m² along b, 13.4 along a and 14.7 along c, with a harmonic mean of 12.8."]}, "run_times": {"this_property": ["r²SCAN single point with band energies, 20 runs (13 atoms, 160 k-points): from 17 s (bands at 136 k-points) to 1.8 min (bands at 320 k-points) on 16 vCPUs, summing to 17 min.", "BoltzTraP2, band interpolation and Boltzmann transport, 5 runs (13 atoms, 9 bands): from 9 s (59 irreducible k-points) to 52 s (2,702 irreducible k-points) on 4 vCPUs (AMD EPYC), summing to 97 s.", "BoltzTraP2, band interpolation and Boltzmann transport (13 atoms, 9 bands, 7,480 irreducible k-points): 5.0 min on 32 vCPUs (AMD EPYC).", "Together these used 7.2 vCPU-hours."]}}